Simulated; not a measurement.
{"formula": "YCuW2O8", "space_group": "P2/c", "property": "elastic stiffness", "method": {"name": "r²SCAN, from the stresses under strains of about 1% with the atoms relaxed, at 0 K", "program": "dft", "known_error": "In our tests of r²SCAN on semiconductors and insulators without moments, the bulk modulus was typically 6% from the measured one (167 crystals), and the shear modulus 4%, mostly too high (57)."}, "notes": ["The constants are the independent ones, in Voigt's notation, with x along a and y in the plane of a and b.", "The first three moduli are a polycrystal's, as Hill's means of Reuss's and Voigt's bounds, and they give the sound speeds and the Debye temperature. The hydrostatic bulk modulus is a single crystal's, in the limit of zero pressure. The minimum conductivity is Cahill's estimate of what vibrations alone would carry in the same solid fully disordered, at high temperature, and isn't the crystal's.", "An elastically stable crystal can still have unstable vibrations.", "The values leave out spin–orbit coupling.", "The remaining notes are on the crystal's structure and ground state.", "r²SCAN binds monovalent Cu in oxides too weakly against divalent Cu and the metal, by about 0.1 eV for each Cu atom in our test against measurement. So it makes Cu₂O unstable against CuO and Cu, though the real one is stable.", "r²SCAN puts Cu's and Ag's filled d levels too high, so such a compound's gap is typically 0.8 to 1.5 eV too narrow, and can close."], "caution": "Some of these results are doubtful; see the notes after them.", "values": {"bulk_modulus_GPa": 102, "shear_modulus_GPa": 37.3, "young_modulus_GPa": 99.8, "poisson_ratio": 0.34, "elastically_stable": true, "elastic_constants_GPa": {"C11": 235, "C12": 70.1, "C13": 109, "C22": 114, "C23": 72.7, "C33": 205, "C44": 27.7, "C55": 38.0, "C66": 54.5, "C15": -9.8, "C25": 31.3, "C35": -3.7, "C46": 13.5}, "density_g_per_cm3": 7.35, "hydrostatic_bulk_modulus_GPa": 86.8, "bulk_modulus_bounds_GPa": [86.8, 117], "shear_modulus_bounds_GPa": [30.5, 44.2], "universal_anisotropy_index": 2.6, "bulk_over_shear_modulus": 2.74, "young_moduli_along_x_y_z_GPa": [151, 51.8, 129], "linear_compressibilities_along_x_y_z_per_TPa": [0.48, 10.2, 0.87], "longitudinal_sound_speed_km_per_s": 4.54, "transverse_sound_speed_km_per_s": 2.25, "mean_sound_speed_km_per_s": 2.53, "debye_temperature_K": 327, "minimum_lattice_thermal_conductivity_W_per_m_K": 0.95}, "structure": {"cell": {"a": 4.982, "b": 5.895, "c": 10.889, "beta": 113.73}, "sites": [["Y", "2e", 0, 0.1869, 0.25], ["Cu", "2f", 0.5, 0.7762, 0.25], ["W", "4g", 0.235, 0.323, 0.9833], ["O", "4g", 0.1502, 0.4164, 0.6138], ["O", "4g", 0.2122, 0.1317, 0.1064], ["O", "4g", 0.2734, 0.1358, 0.8612], ["O", "4g", 0.3498, 0.3869, 0.4067]], "relaxed_in": "r²SCAN", "starting_structure": "a measured one from the Crystallography Open Database"}, "ground_state": {"method": "r²SCAN", "program": "dft", "energy_above_hull_meV_per_atom": 16, "magnetic_order": "none"}, "notes_on_the_results": {"notes": ["The crystal is so anisotropic that its polycrystal's moduli are only a rough guide."]}, "run_times": {"this_property": ["r²SCAN relaxation in a fixed cell for the elastic constants, 9 runs (24 atoms, 72 k-points): from 17 s (2 steps) to 41 s (6 steps) on 16 vCPUs (AMD EPYC), summing to 4.7 min."]}}